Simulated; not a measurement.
{"series": "On surfaces of HfO₂ that end in a halide, Al(CH₃)₃ hands one CH₃ to a metal atom, and leaves with one of the surface's halogen atoms", "what_changes": "the face or the site", "about": "These values are gathered from the members' own records, and the series may have further members that aren't given here. A pair of members is compared in the methods that have both. The methods disagree on it if two put it in opposite orders, each by more than any stated margin, and it's otherwise too close to tell if one is within that margin. Signs are counted likewise. A percentage is null where the mean size is within the margin. Agreement between methods doesn't show that they're right.", "quantities": [{"quantity": "the barrier from the lowest earlier minimum on the surface to the saddle, in eV", "methods_and_checks": ["A model of a step in thermal atomic layer etching. Materials and reagents are varied systematically, so this pair needn't be a known or workable etch. A star marks what is bound to the surface. Each gas is the one written molecule, though some would condense or form dimers, as those of Al and Ga do strongly. Plane-wave PAW DFT on slabs in the DFT code, with no zero-point terms. A learned potential proposed the structures, r²SCAN+rVV10 converged them, and any other method is a single point on those. This sort missed our check against the temperatures at which chlorosilanes begin to exchange Cl for F on fluoride powders, which tests only an order. Over 14 cases, the path's highest point over the free reagent in r²SCAN+rVV10 put 16 of 22 like pairs (73%) in the measured order, where the mark was 75% and chance gives 50%. No other reagent or sort of surface was tested. Si(CH₃)₄, which doesn't react, lay above SiCl₄ on 5 of the 5 fluorides that have both values, where the mark was 5 of 6. No single step's measured barrier was found. RPBE has no dispersion term, so can put a state that dispersion binds, as it does a large adsorbed molecule, far too high. The methods' agreement is therefore also counted without it. A search with twice the effort and another seed led DFT to a highest saddle or a product over 0.1 eV lower in 8 of 28 repeated cases (by up to 1.19 eV), and to another sort of outcome in 3. On bare oxides alone, it found a lower one in 4 of 7. "], "members": [{"member": "amorphous HfO₂ with 6.7 F per nm²", "note": "F* + Al(CH₃)₃ → CH₃* + AlF(CH₃)₂. Al goes to a terminal F of the same Hf atom. The Al–F bond is already made at the path's start, and its forming may have a barrier. In r²SCAN+rVV10 this path's own products lie 0.9 eV above the saddle. No path was converged up to one of its minima, so a higher saddle may lie there. The whole face can rebuild to a lower form. Its starting surface lies 0.2 eV above its lowest form. Its own record lists a doubt. It counts from the gas bound at another site.", "r²SCAN+rVV10": 0.99, "HSE06-D3(BJ)": 1.26, "rev-vdW-DF2": 1.08, "RPBE": 1.0, "ωB97M-V": 1.05}, {"member": "chlorinated monoclinic HfO₂(-111), with 9.2 Cl per nm²", "note": "Cl* + Al(CH₃)₃ → CH₃* + AlCl(CH₃)₂. Al goes to a bridging Cl of the same Hf atom. It's on the prepared surface, which can rebuild to a lower form. Its own record lists a doubt.", "r²SCAN+rVV10": 1.3, "HSE06-D3(BJ)": 1.29, "rev-vdW-DF2": 1.29, "RPBE": 1.52, "ωB97M-V": 1.38}, {"member": "fluorinated monoclinic HfO₂(-111), with 18.3 F per nm²", "note": "No reliable value was found."}], "agreement": {"margin": 0.03, "all methods but RPBE": {"on_each_member's_sign": {"agree": 2, "disagree": 0}, "on_each_pair's_order": {"agree": 0, "disagree": 0, "too_close_to_tell": 1}}, "all methods": {"on_each_member's_sign": {"agree": 2, "disagree": 0}, "on_each_pair's_order": {"agree": 0, "disagree": 0, "too_close_to_tell": 1}}, "HSE06-D3(BJ) against r²SCAN+rVV10": {"on_each_member's_sign": {"agree": 2, "disagree": 0}, "on_each_pair's_order": {"agree": 0, "disagree": 0, "too_close_to_tell": 1}, "mean_difference": 0.13, "mean_absolute_difference_as_percent_of_the_mean_size": 12.2, "mean_absolute_difference_in_changes_between_members_as_percent_of_their_mean_size": 90.3}, "rev-vdW-DF2 against r²SCAN+rVV10": {"on_each_member's_sign": {"agree": 2, "disagree": 0}, "on_each_pair's_order": {"agree": 1, "disagree": 0}, "mean_difference": 0.04, "mean_absolute_difference_as_percent_of_the_mean_size": 4.4, "mean_absolute_difference_in_changes_between_members_as_percent_of_their_mean_size": 32.3}, "ωB97M-V against r²SCAN+rVV10": {"on_each_member's_sign": {"agree": 2, "disagree": 0}, "on_each_pair's_order": {"agree": 1, "disagree": 0}, "mean_difference": 0.07, "mean_absolute_difference_as_percent_of_the_mean_size": 6.1, "mean_absolute_difference_in_changes_between_members_as_percent_of_their_mean_size": 6.5}, "RPBE against r²SCAN+rVV10": {"on_each_member's_sign": {"agree": 2, "disagree": 0}, "on_each_pair's_order": {"agree": 1, "disagree": 0}, "mean_difference": 0.115, "mean_absolute_difference_as_percent_of_the_mean_size": 10.0, "mean_absolute_difference_in_changes_between_members_as_percent_of_their_mean_size": 67.7}}}, {"quantity": "the largest rise on the whole way from the reactants to the products, any desorption included, in eV", "methods_and_checks": ["A model of a step in thermal atomic layer etching. Materials and reagents are varied systematically, so this pair needn't be a known or workable etch. A star marks what is bound to the surface. Each gas is the one written molecule, though some would condense or form dimers, as those of Al and Ga do strongly. Plane-wave PAW DFT on slabs in the DFT code, with no zero-point terms. A learned potential proposed the structures, r²SCAN+rVV10 converged them, and any other method is a single point on those. This sort missed our check against the temperatures at which chlorosilanes begin to exchange Cl for F on fluoride powders, which tests only an order. Over 14 cases, the path's highest point over the free reagent in r²SCAN+rVV10 put 16 of 22 like pairs (73%) in the measured order, where the mark was 75% and chance gives 50%. No other reagent or sort of surface was tested. Si(CH₃)₄, which doesn't react, lay above SiCl₄ on 5 of the 5 fluorides that have both values, where the mark was 5 of 6. No single step's measured barrier was found. RPBE has no dispersion term, so can put a state that dispersion binds, as it does a large adsorbed molecule, far too high. The methods' agreement is therefore also counted without it. A search with twice the effort and another seed led DFT to a highest saddle or a product over 0.1 eV lower in 8 of 28 repeated cases (by up to 1.19 eV), and to another sort of outcome in 3. On bare oxides alone, it found a lower one in 4 of 7. "], "members": [{"member": "amorphous HfO₂ with 6.7 F per nm²", "note": "F* + Al(CH₃)₃ → CH₃* + AlF(CH₃)₂. Al goes to a terminal F of the same Hf atom. The Al–F bond is already made at the path's start, and its forming may have a barrier. In r²SCAN+rVV10 this path's own products lie 0.9 eV above the saddle. No path was converged up to one of its minima, so a higher saddle may lie there. The whole face can rebuild to a lower form. Its starting surface lies 0.2 eV above its lowest form. In r²SCAN+rVV10 it is the leaving molecule's desorption (with any later settling of the surface), after the exchange, from the most strongly bound state that a separate search found, into which no path was calculated. Along the path alone it's 1.91 eV. Its own record lists a doubt.", "r²SCAN+rVV10": 2.39, "HSE06-D3(BJ)": 2.4, "rev-vdW-DF2": 2.02, "RPBE": 1.25, "ωB97M-V": 2.33}, {"member": "chlorinated monoclinic HfO₂(-111), with 9.2 Cl per nm²", "note": "Cl* + Al(CH₃)₃ → CH₃* + AlCl(CH₃)₂. Al goes to a bridging Cl of the same Hf atom. It's on the prepared surface, which can rebuild to a lower form. Its own record lists a doubt.", "r²SCAN+rVV10": 1.3, "HSE06-D3(BJ)": 1.29, "rev-vdW-DF2": 1.29, "RPBE": 1.65, "ωB97M-V": 1.38}, {"member": "fluorinated monoclinic HfO₂(-111), with 18.3 F per nm²", "note": "F* + Al(CH₃)₃ → CH₃* + AlF(CH₃)₂. Al goes to a terminal F of the same Hf atom. The Al–F bond is already made at the path's start, and its forming may have a barrier. In r²SCAN+rVV10 this path's own products lie 0.7 eV above the saddle. It's on the prepared surface, which can rebuild to a lower form. In r²SCAN+rVV10 it is the leaving molecule's desorption (with any later settling of the surface), after the exchange, from the most strongly bound state that a separate search found, into which no path was calculated. Along the path alone it's 1.50 eV. Its own record lists a doubt.", "r²SCAN+rVV10": 1.95, "HSE06-D3(BJ)": 1.99, "rev-vdW-DF2": 1.57, "RPBE": 1.17, "ωB97M-V": 1.92}], "agreement": {"margin": 0.03, "all methods but RPBE": {"on_each_member's_sign": {"agree": 3, "disagree": 0}, "on_each_pair's_order": {"agree": 3, "disagree": 0}}, "all methods": {"on_each_member's_sign": {"agree": 3, "disagree": 0}, "on_each_pair's_order": {"agree": 1, "disagree": 2}}, "HSE06-D3(BJ) against r²SCAN+rVV10": {"on_each_member's_sign": {"agree": 3, "disagree": 0}, "on_each_pair's_order": {"agree": 3, "disagree": 0}, "mean_difference": 0.0133, "mean_absolute_difference_as_percent_of_the_mean_size": 1.1, "mean_absolute_difference_in_changes_between_members_as_percent_of_their_mean_size": 4.6}, "rev-vdW-DF2 against r²SCAN+rVV10": {"on_each_member's_sign": {"agree": 3, "disagree": 0}, "on_each_pair's_order": {"agree": 3, "disagree": 0}, "mean_difference": -0.253, "mean_absolute_difference_as_percent_of_the_mean_size": 13.5, "mean_absolute_difference_in_changes_between_members_as_percent_of_their_mean_size": 33.9}, "ωB97M-V against r²SCAN+rVV10": {"on_each_member's_sign": {"agree": 3, "disagree": 0}, "on_each_pair's_order": {"agree": 3, "disagree": 0}, "mean_difference": -0.00333, "mean_absolute_difference_as_percent_of_the_mean_size": 3.0, "mean_absolute_difference_in_changes_between_members_as_percent_of_their_mean_size": 12.8}, "RPBE against r²SCAN+rVV10": {"on_each_member's_sign": {"agree": 3, "disagree": 0}, "on_each_pair's_order": {"agree": 1, "disagree": 2}, "mean_difference": -0.523, "mean_absolute_difference_as_percent_of_the_mean_size": 40.2, "mean_absolute_difference_in_changes_between_members_as_percent_of_their_mean_size": 136.7}}}, {"quantity": "the saddle's energy from the gas, in eV", "methods_and_checks": ["A model of a step in thermal atomic layer etching. Materials and reagents are varied systematically, so this pair needn't be a known or workable etch. A star marks what is bound to the surface. Each gas is the one written molecule, though some would condense or form dimers, as those of Al and Ga do strongly. Plane-wave PAW DFT on slabs in the DFT code, with no zero-point terms. A learned potential proposed the structures, r²SCAN+rVV10 converged them, and any other method is a single point on those. This sort missed our check against the temperatures at which chlorosilanes begin to exchange Cl for F on fluoride powders, which tests only an order. Over 14 cases, the path's highest point over the free reagent in r²SCAN+rVV10 put 16 of 22 like pairs (73%) in the measured order, where the mark was 75% and chance gives 50%. No other reagent or sort of surface was tested. Si(CH₃)₄, which doesn't react, lay above SiCl₄ on 5 of the 5 fluorides that have both values, where the mark was 5 of 6. No single step's measured barrier was found. RPBE has no dispersion term, so can put a state that dispersion binds, as it does a large adsorbed molecule, far too high. The methods' agreement is therefore also counted without it. A search with twice the effort and another seed led DFT to a highest saddle or a product over 0.1 eV lower in 8 of 28 repeated cases (by up to 1.19 eV), and to another sort of outcome in 3. On bare oxides alone, it found a lower one in 4 of 7. "], "members": [{"member": "amorphous HfO₂ with 6.7 F per nm²", "note": "F* + Al(CH₃)₃ → CH₃* + AlF(CH₃)₂. Al goes to a terminal F of the same Hf atom. The Al–F bond is already made at the path's start, and its forming may have a barrier. In r²SCAN+rVV10 this path's own products lie 0.9 eV above the saddle. No path was converged up to one of its minima, so a higher saddle may lie there. The whole face can rebuild to a lower form. Its starting surface lies 0.2 eV above its lowest form. Its own record lists a doubt.", "r²SCAN+rVV10": -0.74, "HSE06-D3(BJ)": -0.59, "rev-vdW-DF2": -0.3, "RPBE": 0.91, "ωB97M-V": -0.71}, {"member": "chlorinated monoclinic HfO₂(-111), with 9.2 Cl per nm²", "note": "Cl* + Al(CH₃)₃ → CH₃* + AlCl(CH₃)₂. Al goes to a bridging Cl of the same Hf atom. It's on the prepared surface, which can rebuild to a lower form. Its own record lists a doubt.", "r²SCAN+rVV10": 0.7, "HSE06-D3(BJ)": 0.55, "rev-vdW-DF2": 0.76, "RPBE": 1.65, "ωB97M-V": 0.73}, {"member": "fluorinated monoclinic HfO₂(-111), with 18.3 F per nm²", "note": "F* + Al(CH₃)₃ → CH₃* + AlF(CH₃)₂. Al goes to a terminal F of the same Hf atom. The Al–F bond is already made at the path's start, and its forming may have a barrier. In r²SCAN+rVV10 this path's own products lie 0.7 eV above the saddle. It's on the prepared surface, which can rebuild to a lower form. Its own record lists a doubt.", "r²SCAN+rVV10": -0.44, "HSE06-D3(BJ)": -0.51, "rev-vdW-DF2": -0.26, "RPBE": 0.7, "ωB97M-V": -0.45}], "agreement": {"margin": 0.03, "all methods but RPBE": {"on_each_member's_sign": {"agree": 3, "disagree": 0}, "on_each_pair's_order": {"agree": 3, "disagree": 0}}, "all methods": {"on_each_member's_sign": {"agree": 1, "disagree": 2}, "on_each_pair's_order": {"agree": 2, "disagree": 1}}, "HSE06-D3(BJ) against r²SCAN+rVV10": {"on_each_member's_sign": {"agree": 3, "disagree": 0}, "on_each_pair's_order": {"agree": 3, "disagree": 0}, "mean_difference": -0.0233, "mean_absolute_difference_as_percent_of_the_mean_size": 19.7, "mean_absolute_difference_in_changes_between_members_as_percent_of_their_mean_size": 20.8}, "rev-vdW-DF2 against r²SCAN+rVV10": {"on_each_member's_sign": {"agree": 3, "disagree": 0}, "on_each_pair's_order": {"agree": 3, "disagree": 0}, "mean_difference": 0.227, "mean_absolute_difference_as_percent_of_the_mean_size": 36.2, "mean_absolute_difference_in_changes_between_members_as_percent_of_their_mean_size": 26.4}, "ωB97M-V against r²SCAN+rVV10": {"on_each_member's_sign": {"agree": 3, "disagree": 0}, "on_each_pair's_order": {"agree": 3, "disagree": 0}, "mean_difference": 0.0167, "mean_absolute_difference_as_percent_of_the_mean_size": 3.7, "mean_absolute_difference_in_changes_between_members_as_percent_of_their_mean_size": 2.8}, "RPBE against r²SCAN+rVV10": {"on_each_member's_sign": {"agree": 1, "disagree": 2}, "on_each_pair's_order": {"agree": 2, "disagree": 1}, "mean_difference": 1.25, "mean_absolute_difference_as_percent_of_the_mean_size": 198.9, "mean_absolute_difference_in_changes_between_members_as_percent_of_their_mean_size": 48.6}}}, {"quantity": "the adsorption energy, in eV", "methods_and_checks": ["A model of a step in thermal atomic layer etching. Materials and reagents are varied systematically, so this pair needn't be a known or workable etch. A star marks what is bound to the surface. Each gas is the one written molecule, though some would condense or form dimers, as those of Al and Ga do strongly. Plane-wave PAW DFT on slabs in the DFT code, with no zero-point terms. A learned potential proposed the structures, r²SCAN+rVV10 converged them, and any other method is a single point on those. This sort missed our check against the temperatures at which chlorosilanes begin to exchange Cl for F on fluoride powders, which tests only an order. Over 14 cases, the path's highest point over the free reagent in r²SCAN+rVV10 put 16 of 22 like pairs (73%) in the measured order, where the mark was 75% and chance gives 50%. No other reagent or sort of surface was tested. Si(CH₃)₄, which doesn't react, lay above SiCl₄ on 5 of the 5 fluorides that have both values, where the mark was 5 of 6. No single step's measured barrier was found. RPBE has no dispersion term, so can put a state that dispersion binds, as it does a large adsorbed molecule, far too high. The methods' agreement is therefore also counted without it. A search with twice the effort and another seed led DFT to a highest saddle or a product over 0.1 eV lower in 8 of 28 repeated cases (by up to 1.19 eV), and to another sort of outcome in 3. On bare oxides alone, it found a lower one in 4 of 7. "], "members": [{"member": "amorphous HfO₂ with 6.7 F per nm²", "note": "F* + Al(CH₃)₃ → CH₃* + AlF(CH₃)₂. The gas is bound as an adduct, by its Al to the surface's O. The whole face can rebuild to a lower form. Its starting surface lies 0.2 eV above its lowest form. Its own record lists a doubt.", "r²SCAN+rVV10": -1.74, "HSE06-D3(BJ)": -1.84, "rev-vdW-DF2": -1.38, "RPBE": -0.09, "ωB97M-V": -1.76}, {"member": "chlorinated monoclinic HfO₂(-111), with 9.2 Cl per nm²", "note": "Cl* + Al(CH₃)₃ → CH₃* + AlCl(CH₃)₂. The gas is bound as an adduct, by its Al to the surface's Cl. It's on the prepared surface, which can rebuild to a lower form. Its own record lists a doubt.", "r²SCAN+rVV10": -0.6, "HSE06-D3(BJ)": -0.74, "rev-vdW-DF2": -0.53, "RPBE": 0.12, "ωB97M-V": -0.65}, {"member": "fluorinated monoclinic HfO₂(-111), with 18.3 F per nm²", "note": "F* + Al(CH₃)₃ → CH₃* + AlF(CH₃)₂. The gas is bound as an adduct, by its Al to the surface's F. It's on the prepared surface, which can rebuild to a lower form. Its own record lists a doubt. In the adsorbed complex, from which the barrier counts, F131 has swung 2.7 Å aside to bridge to Hf104, and a CH₃ already bridges to the reacting atom, with its Al–C bond 18% longer than in the gas. The barrier includes undoing both. No path straight on from that complex was calculated, so the exchange may be easier. In rev-vdW-DF2 and RPBE the path's start lies below that complex. ", "r²SCAN+rVV10": -0.92, "HSE06-D3(BJ)": -0.95, "rev-vdW-DF2": -0.56, "RPBE": 0.72, "ωB97M-V": -0.95}], "agreement": {"margin": 0.03, "all methods but RPBE": {"on_each_member's_sign": {"agree": 3, "disagree": 0}, "on_each_pair's_order": {"agree": 2, "disagree": 0, "too_close_to_tell": 1}}, "all methods": {"on_each_member's_sign": {"agree": 1, "disagree": 2}, "on_each_pair's_order": {"agree": 2, "disagree": 1}}, "HSE06-D3(BJ) against r²SCAN+rVV10": {"on_each_member's_sign": {"agree": 3, "disagree": 0}, "on_each_pair's_order": {"agree": 3, "disagree": 0}, "mean_difference": -0.09, "mean_absolute_difference_as_percent_of_the_mean_size": 8.3, "mean_absolute_difference_in_changes_between_members_as_percent_of_their_mean_size": 9.6}, "rev-vdW-DF2 against r²SCAN+rVV10": {"on_each_member's_sign": {"agree": 3, "disagree": 0}, "on_each_pair's_order": {"agree": 2, "disagree": 0, "too_close_to_tell": 1}, "mean_difference": 0.263, "mean_absolute_difference_as_percent_of_the_mean_size": 24.2, "mean_absolute_difference_in_changes_between_members_as_percent_of_their_mean_size": 25.4}, "ωB97M-V against r²SCAN+rVV10": {"on_each_member's_sign": {"agree": 3, "disagree": 0}, "on_each_pair's_order": {"agree": 3, "disagree": 0}, "mean_difference": -0.0333, "mean_absolute_difference_as_percent_of_the_mean_size": 3.1, "mean_absolute_difference_in_changes_between_members_as_percent_of_their_mean_size": 2.6}, "RPBE against r²SCAN+rVV10": {"on_each_member's_sign": {"agree": 1, "disagree": 2}, "on_each_pair's_order": {"agree": 2, "disagree": 1}, "mean_difference": 1.34, "mean_absolute_difference_as_percent_of_the_mean_size": 123.0, "mean_absolute_difference_in_changes_between_members_as_percent_of_their_mean_size": 81.6}}}, {"quantity": "the reaction energy, in eV", "methods_and_checks": ["A model of a step in thermal atomic layer etching. Materials and reagents are varied systematically, so this pair needn't be a known or workable etch. A star marks what is bound to the surface. Each gas is the one written molecule, though some would condense or form dimers, as those of Al and Ga do strongly. Plane-wave PAW DFT on slabs in the DFT code, with no zero-point terms. A learned potential proposed the structures, r²SCAN+rVV10 converged them, and any other method is a single point on those. This sort missed our check against the temperatures at which chlorosilanes begin to exchange Cl for F on fluoride powders, which tests only an order. Over 14 cases, the path's highest point over the free reagent in r²SCAN+rVV10 put 16 of 22 like pairs (73%) in the measured order, where the mark was 75% and chance gives 50%. No other reagent or sort of surface was tested. Si(CH₃)₄, which doesn't react, lay above SiCl₄ on 5 of the 5 fluorides that have both values, where the mark was 5 of 6. No single step's measured barrier was found. RPBE has no dispersion term, so can put a state that dispersion binds, as it does a large adsorbed molecule, far too high. The methods' agreement is therefore also counted without it. A search with twice the effort and another seed led DFT to a highest saddle or a product over 0.1 eV lower in 8 of 28 repeated cases (by up to 1.19 eV), and to another sort of outcome in 3. On bare oxides alone, it found a lower one in 4 of 7. "], "members": [{"member": "amorphous HfO₂ with 6.7 F per nm²", "note": "F* + Al(CH₃)₃ → CH₃* + AlF(CH₃)₂. The whole face can rebuild to a lower form. The surfaces before and after are each in the lowest form that was found with the ligand on that atom, and not the path's own. Any moves count from a rebuilt surface, 0.21 eV below the prepared one in r²SCAN+rVV10, in which the Hf atom has 5 F and 1 O as neighbours. An O and an F beside that atom have traded sites. Its own record lists a doubt.", "r²SCAN+rVV10": 0.22, "rev-vdW-DF2": 0.22, "RPBE": 0.3, "HSE06-D3(BJ)": 0.2, "ωB97M-V": 0.18}, {"member": "chlorinated monoclinic HfO₂(-111), with 9.2 Cl per nm²", "note": "No reliable value was found."}, {"member": "fluorinated monoclinic HfO₂(-111), with 18.3 F per nm²", "note": "F* + Al(CH₃)₃ → CH₃* + AlF(CH₃)₂. It's on the prepared surface, which can rebuild to a lower form. Its own record lists a doubt.", "r²SCAN+rVV10": 0.23, "HSE06-D3(BJ)": 0.17, "rev-vdW-DF2": 0.22, "RPBE": 0.39, "ωB97M-V": 0.18}], "agreement": {"margin": 0.03, "all methods but RPBE": {"on_each_member's_sign": {"agree": 2, "disagree": 0}, "on_each_pair's_order": {"agree": 0, "disagree": 0, "too_close_to_tell": 1}}, "all methods": {"on_each_member's_sign": {"agree": 2, "disagree": 0}, "on_each_pair's_order": {"agree": 0, "disagree": 0, "too_close_to_tell": 1}}, "rev-vdW-DF2 against r²SCAN+rVV10": {"on_each_member's_sign": {"agree": 2, "disagree": 0}, "on_each_pair's_order": {"agree": 0, "disagree": 0, "too_close_to_tell": 1}, "mean_difference": -0.005, "mean_absolute_difference_as_percent_of_the_mean_size": 2.2, "mean_absolute_difference_in_changes_between_members_as_percent_of_their_mean_size": null}, "HSE06-D3(BJ) against r²SCAN+rVV10": {"on_each_member's_sign": {"agree": 2, "disagree": 0}, "on_each_pair's_order": {"agree": 0, "disagree": 0, "too_close_to_tell": 1}, "mean_difference": -0.04, "mean_absolute_difference_as_percent_of_the_mean_size": 17.8, "mean_absolute_difference_in_changes_between_members_as_percent_of_their_mean_size": null}, "ωB97M-V against r²SCAN+rVV10": {"on_each_member's_sign": {"agree": 2, "disagree": 0}, "on_each_pair's_order": {"agree": 0, "disagree": 0, "too_close_to_tell": 1}, "mean_difference": -0.045, "mean_absolute_difference_as_percent_of_the_mean_size": 20.0, "mean_absolute_difference_in_changes_between_members_as_percent_of_their_mean_size": null}, "RPBE against r²SCAN+rVV10": {"on_each_member's_sign": {"agree": 2, "disagree": 0}, "on_each_pair's_order": {"agree": 0, "disagree": 0, "too_close_to_tell": 1}, "mean_difference": 0.12, "mean_absolute_difference_as_percent_of_the_mean_size": 53.3, "mean_absolute_difference_in_changes_between_members_as_percent_of_their_mean_size": null}}}]}